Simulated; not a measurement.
{"property": "core-level binding energies and their shifts (XPS)", "surface": "bare W(110)", "species": "TaCl5 (tantalum pentachloride), after a reaction on the surface. It is split into Cl4Ta (bonded to the surface's W) and Cl (bonded to the surface's W). Within the adsorbate 1 Ta–Cl bond opened.", "structure_from": "r²SCAN+rVV10 in our DFT code relaxed it, after a search with a learned potential. That search was for the whole adsorbate and met this product on the way, so other products may lie lower, and the barrier to it wasn't calculated. In that functional it lies at -5.52 eV from the clean slab and the free adsorbate.", "series": ["Core levels of the products of the adsorption of compounds of Ta on bare W(110), changing the ligands", "Core levels of the products of the adsorption of the compounds MCl5 on bare W(110), changing the central atom M", "Core levels of the products of the adsorption of TaCl5 on the close-packed faces of bare metals, changing the metal", "Core levels of the products of the adsorption of TaCl5 on the metals, nitrides and oxides that meet in selective deposition, changing the surface"], "slab": "The slab was cut from the bulk crystal, with 4 atomic layers. The lowest 2 are held at the bulk's places. Here its cell has 64 W, Ta and 5 Cl in all, on 1.13 nm², which makes 0.88 of the added species per nm².", "definition": "A binding energy is the energy that takes one electron out of that atom's core shell, with the other electrons relaxed and the nuclei held, as in the main line of an X-ray photoelectron spectrum (XPS). It counts from the Fermi level. For a shift from a gas, the clean face's work function is added. A shift is this line less the other, so that a positive one is a higher binding energy. Its initial-state part is the change in the depth of the shell's Kohn–Sham level without a hole, and its final-state part is the rest, which is negative where the hole is better screened. Satellites, multiplets and vibrations are left out.", "method": "Plane-wave PAW DFT in VASP 6.6.1, in r²SCAN, RPBE and PBEsol, all on that one structure, with a cutoff of 450 eV, real-space projectors, Gaussian smearing of 0.15 eV, a Γ-centred 3×3 mesh, and the Coulomb kernel cut off across the vacuum. The PAW files are W_sv_GW, Ta_pv and Cl_GW. Each energy is the difference of two self-consistent total energies, with and without the hole (ΔSCF). The hole is spherical and has no spin, and the rest of the core is frozen. The runs have no spin. The electron goes to the Fermi level. Our own classical correction, for a charge and its mirror image with the calculated dipole, takes out the repulsion of the hole's periodic images. Charges are Bader's, from critic2, and count the hole's own. They're only a rough guide to a shift, since a hole makes its atom's basin swell, and the border between two atoms of one element moves easily. So a species' gain of Bader electrons overstates what the hole draws from the slab, most of all where its atom is bonded to the surface. A bond here is a distance within about 0.4 Å of the sum of two covalent radii.", "scale": "The calculation gives only differences, so each functional is made to match one measured line of each element, which no shift depends on: Ta 4f7/2 at 21.6 eV from the Fermi level in tantalum (as given by the X-Ray Data Booklet); Cl 2p3/2 at 207.39 eV in HCl gas (as given by Beach, 1985); W 4f7/2 at 31.4 eV from the Fermi level in tungsten (as given by the X-Ray Data Booklet).", "known_errors": "Our lab check was on faces of metals, clean and with atoms or small molecules. r²SCAN missed 19 measured shifts of the substrate's own top atoms by 0.07 eV on average, or 20% of their mean size (RPBE by 0.06 eV and PBEsol by 0.06 eV), and by 0.1 at most, and had the right sign in 15 of the 15 of 0.2 eV or more. It missed 34 binding energies by 0.20 eV on average, or 0.05% (RPBE by 0.26 eV and PBEsol by 0.27 eV), and by 0.7 at most. In a change of those from one species or surface to another it missed by 0.29 eV, or 23% of the changes' mean size. That met our own marks. It had no case like this one, with such a species on this sort of substrate, so these values' errors may be larger. A transition metal's own line in a compound is less sure: r²SCAN missed 6 measured shifts of Ti, Cr, Fe and Co between gases by 0.45 eV on average, or 18% (HSE06 by 0.30 eV). The scale of Ta is set in a metallic crystal, and carries over to other materials less well. On such scales r²SCAN's binding energies of gases were off from measurements by -0.1 to +0.1 eV for Sn, -1.2 to -0.3 eV for Ti, -1.1 to -0.3 eV for Cr, +0.3 to +0.4 eV for Fe and +0.2 to +0.9 eV for Co (at most 0.3%), and no other element was tested. A distance between such a line and another element's has that error too, and shifts between like compounds should be surer. On the molecules by which we chose the PAW files, r²SCAN's shifts differed on average from those of all-electron PySCF, whose whole core relaxes, by 0.19 eV for Ta (6%; 3 molecules; 0.07 eV in the final-state part alone), 0.09 eV for Cl (3%; 7 molecules; 0.03 eV in the final-state part alone) and 0.07 eV for W (1%; 4 molecules; 0.03 eV in the final-state part alone). In tests on Al, Cu or Ru, a line moved by 0.02 eV on average and 0.07 at most with the holes twice as far apart, at the same coverage (6 holes, in PBEsol); by 0.01 eV on average and 0.02 at most with a finer k-mesh (6 holes, in PBEsol); by 0.04 eV on average and 0.14 at most with a cutoff of 600 eV and exact projectors (6 holes, in r²SCAN). At the top of a tall species the holes' distance moved one by 0.11 eV. No thicker slab of a metal was tested. No shift of a surface species from a free molecule was checked against measurements, and such a one also has the error of the face's vacuum level. The lines are for this coverage, and include the field of the species in the other cells. In three PBEsol tests outside metals, a quarter of the coverage moved a line by 0.14 to 0.37 eV, or 14 to 27% of the species' change to the vacuum level. A line also depends on its structure: bonds 0.02 Å shorter moved one molecule's Hf 4f by 0.22 eV.", "substrate": {"about": "Its own lines are of a hole in a supercell of 64 atoms of the bulk crystal, at the slab's calculated lattice. The scales' crystals have lattices of their own, so even a pure metal's line can differ a little from the one that sets its scale.", "binding_energy_eV": {"W 4f7/2": {"r²SCAN": 31.39, "RPBE": 31.39, "PBEsol": 31.39}}, "clean_face's_work_function_eV": {"r²SCAN": 4.92, "RPBE": 4.68, "PBEsol": 4.92}, "work_function_with_the_species_in_r²SCAN_eV": 4.77}, "lines": [{"line": "Ta 4f7/2", "atom": "Ta1", "which_is": "Ta in Cl4Ta, bonded to 4 Cl, and to 4 W of the surface", "atoms_like_it_with_itself": 1, "bond_lengths_ang": {"Cl": [2.3, 2.45, 2.46, 2.46], "surface W": [2.64, 2.99, 3.12, 3.12]}, "height_over_the_clean_face's_outermost_heavy_atom_ang": 2.3, "binding_energy_eV": {"r²SCAN": 23.7, "RPBE": 23.51, "PBEsol": 23.47}, "shifts": [{"from": "free TaCl5's Ta bonded to 5 Cl", "eV": {"r²SCAN": -5.23, "RPBE": -5.1, "PBEsol": -4.86}, "initial-state_part_in_r²SCAN_eV": -2.16, "final-state_part_in_r²SCAN_eV": -3.07}], "in_r²SCAN": {"bader_charge_without_and_with_the_hole_e": [1.55, 1.01], "species'_gain_of_bader_electrons_with_the_hole": 1.33, "correction_for_the_hole's_images_already_included_eV": 0.0}}, {"line": "Cl 2p3/2", "atom": "Cl2", "which_is": "Cl, bonded to 3 W of the surface", "atoms_like_it_with_itself": 1, "bond_lengths_ang": {"surface W": [2.48, 2.58, 2.59]}, "height_over_the_clean_face's_outermost_heavy_atom_ang": 1.9, "binding_energy_eV": {"r²SCAN": 199.52, "RPBE": 199.57, "PBEsol": 199.6}, "shifts": [{"from": "free TaCl5's Cl bonded to Ta (the mean of 5 such atoms, at 205.97 eV in r²SCAN, which lie from 205.54 to 206.26)", "eV": {"r²SCAN": -1.53, "RPBE": -1.61, "PBEsol": -1.45}, "initial-state_part_in_r²SCAN_eV": 1.11, "final-state_part_in_r²SCAN_eV": -2.64}], "in_r²SCAN": {"bader_charge_without_and_with_the_hole_e": [-0.62, -0.11], "species'_gain_of_bader_electrons_with_the_hole": 0.56, "correction_for_the_hole's_images_already_included_eV": 0.0}}, {"line": "Cl 2p3/2", "atom": "Cl3", "which_is": "Cl in Cl4Ta, bonded to Ta, and to W of the surface", "atoms_like_it_with_itself": 3, "bond_lengths_ang": {"Ta": [2.46], "surface W": [2.51]}, "height_over_the_clean_face's_outermost_heavy_atom_ang": 2.6, "binding_energy_eV": {"r²SCAN": 198.94, "RPBE": 198.99, "PBEsol": 199.01}, "shifts": [{"from": "free TaCl5's Cl bonded to Ta (the mean of 5 such atoms, at 205.97 eV in r²SCAN, which lie from 205.54 to 206.26)", "eV": {"r²SCAN": -2.12, "RPBE": -2.18, "PBEsol": -2.03}, "initial-state_part_in_r²SCAN_eV": 0.24, "final-state_part_in_r²SCAN_eV": -2.36}], "in_r²SCAN": {"bader_charge_without_and_with_the_hole_e": [-0.61, -0.06], "species'_gain_of_bader_electrons_with_the_hole": 0.69, "range_of_the_like_atoms'_initial-state_shifts_from_this_one_eV": [-0.02, 0.25], "correction_for_the_hole's_images_already_included_eV": -0.01}}, {"line": "Cl 2p3/2", "atom": "Cl4", "which_is": "Cl in Cl4Ta, bonded to Ta", "atoms_like_it_with_itself": 1, "bond_lengths_ang": {"Ta": [2.3]}, "height_over_the_clean_face's_outermost_heavy_atom_ang": 3.7, "binding_energy_eV": {"r²SCAN": 198.44, "RPBE": 198.49, "PBEsol": 198.49}, "shifts": [{"from": "free TaCl5's Cl bonded to Ta (the mean of 5 such atoms, at 205.97 eV in r²SCAN, which lie from 205.54 to 206.26)", "eV": {"r²SCAN": -2.61, "RPBE": -2.69, "PBEsol": -2.56}, "initial-state_part_in_r²SCAN_eV": -0.59, "final-state_part_in_r²SCAN_eV": -2.02}], "in_r²SCAN": {"bader_charge_without_and_with_the_hole_e": [-0.57, 0.02], "species'_gain_of_bader_electrons_with_the_hole": 0.79, "correction_for_the_hole's_images_already_included_eV": -0.04}}, {"line": "W 4f7/2", "atom": "W5", "which_is": "surface W bonded to 10 W, and to Cl and Ta of the species", "atoms_like_it_with_itself": 3, "bond_lengths_ang": {"W": "2.74 to 3.20", "species Cl": [2.51], "species Ta": [3.12]}, "height_over_the_clean_face's_outermost_heavy_atom_ang": 0.1, "binding_energy_eV": {"r²SCAN": 31.36, "RPBE": 31.37, "PBEsol": 31.38}, "shifts": [{"from": "the substrate's own line", "eV": {"r²SCAN": -0.04, "RPBE": -0.02, "PBEsol": -0.01}, "initial-state_part_in_r²SCAN_eV": 0.11, "final-state_part_in_r²SCAN_eV": -0.15}], "in_r²SCAN": {"bader_charge_without_and_with_the_hole_e": [0.23, -0.37], "range_of_the_like_atoms'_initial-state_shifts_from_this_one_eV": [-0.11, 0.02], "correction_for_the_hole's_images_already_included_eV": 0.0}}, {"line": "W 4f7/2", "atom": "W6", "which_is": "surface W bonded to 10 W, and to Cl of the species", "atoms_like_it_with_itself": 3, "bond_lengths_ang": {"W": "2.69 to 3.18", "species Cl": [2.59]}, "height_over_the_clean_face's_outermost_heavy_atom_ang": 0.0, "binding_energy_eV": {"r²SCAN": 31.22, "RPBE": 31.23, "PBEsol": 31.24}, "shifts": [{"from": "the substrate's own line", "eV": {"r²SCAN": -0.17, "RPBE": -0.16, "PBEsol": -0.15}, "initial-state_part_in_r²SCAN_eV": 0.02, "final-state_part_in_r²SCAN_eV": -0.19}], "in_r²SCAN": {"bader_charge_without_and_with_the_hole_e": [0.13, -0.43], "range_of_the_like_atoms'_initial-state_shifts_from_this_one_eV": [-0.08, 0.01], "correction_for_the_hole's_images_already_included_eV": 0.0}}, {"line": "W 4f7/2", "atom": "W7", "which_is": "surface W bonded to 10 W, and to Ta of the species", "atoms_like_it_with_itself": 1, "bond_lengths_ang": {"W": "2.68 to 3.26", "species Ta": [2.64]}, "height_over_the_clean_face's_outermost_heavy_atom_ang": 0.0, "binding_energy_eV": {"r²SCAN": 30.92, "RPBE": 30.95, "PBEsol": 30.96}, "shifts": [{"from": "the substrate's own line", "eV": {"r²SCAN": -0.47, "RPBE": -0.44, "PBEsol": -0.43}, "initial-state_part_in_r²SCAN_eV": -0.45, "final-state_part_in_r²SCAN_eV": -0.02}], "in_r²SCAN": {"bader_charge_without_and_with_the_hole_e": [-0.08, -0.72], "correction_for_the_hole's_images_already_included_eV": 0.0}}], "agreement_of_the_functionals": {"shifts_whose_sign_they_agree_on": 6, "shifts_whose_sign_they_disagree_on": 0, "other_shifts_within_0.1_eV_of_zero_in_one_or_more": 1, "their_mean_span": "0.13 eV, or 7% of the shifts' mean size"}, "clean_face's_top_atoms'_binding_energies_in_r²SCAN_eV": ["W bonded to 10 W, 0.0 Å deep: 31.16", "W bonded to 14 W, 2.2 Å deep: 31.40"], "structure": {"about": "In Å, with z along the outward normal. The atoms with lines are numbered, and the rest of the species and the slab's nearest atoms follow.", "cell_ang": [[10.951, 0.0, 0.0], [-3.65, 10.325, 0.0], [0.0, 0.0, 21.0]], "atoms": ["Ta1 0.00 0.00 0.00", "Cl2 -1.43 4.46 -0.38", "Cl3 1.81 -1.63 0.34", "Cl4 1.04 1.49 1.42", "W5 -2.00 0.97 -2.18", "W6 -2.97 3.59 -2.27", "W7 0.74 1.02 -2.31", "Cl -1.41 -2.00 0.21", "Cl -2.15 1.13 0.32", "W -1.15 -1.63 -2.23", "W -0.14 3.56 -2.28", "W 1.61 -1.57 -2.17", "W -1.12 6.19 -2.27", "W -3.84 2.27 -4.46", "W -0.20 -0.29 -4.46", "W -2.02 4.87 -4.44", "W 1.64 2.31 -4.50", "W -5.66 3.57 -2.29", "W -3.89 6.15 -2.32", "W 3.47 1.01 -2.31", "W -2.92 -0.30 -4.45", "W -4.76 1.00 -2.31", "W -1.11 2.29 -4.45", "W 2.54 -0.29 -4.46", "W -4.75 4.86 -4.46", "W 2.53 3.57 -2.32", "W -3.89 -1.59 -2.31"]}, "run_times": ["the ground state of a slab in VASP, in PBEsol and then RPBE and then r²SCAN (70 atoms): 5,743 s on 16 vCPUs (AMD EPYC).", "a core hole of a slab in VASP, in PBEsol and then RPBE and then r²SCAN, 7 runs (70 atoms): 3,496 to 11,063 s each on 16 vCPUs (AMD EPYC, Intel Xeon)."]}